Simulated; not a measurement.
{"series": "adsorption of a growth species, as the crystal changes (reaction: P₂(g) → P₂*; face: (110); cover: none)", "what_changes": "the crystal", "about": "These values are gathered from the members' own records, and the series may have further members that aren't given here. A pair of members is compared in the methods that have both. The methods disagree on it if two put it in opposite orders, each by more than any stated margin, and it's otherwise too close to tell if one is within that margin. Signs are counted likewise. A percentage is null where the mean size is within the margin. Agreement between methods doesn't show that they're right.", "quantities": [{"quantity": "the adsorption energy, in eV", "methods_and_checks": ["Plane-wave PAW DFT on slabs in VASP 6.6.1, with no zero-point terms. A learned potential proposed the structures, r²SCAN+rVV10 converged them, and any other method is a single point on those. This sort of step hasn't been checked against measurements. Where 17 of our saddles' energies from the gas were set against experiments, mostly for small molecules on silicon and metals, r²SCAN+rVV10 was off by 0.38 eV on average (70% of their mean size), and too low in 16. On the same structures the error was 0.30 eV (55%) in rev-vdW-DF2, 0.28 eV (51%) in RPBE. These checks, and any counts of repeated searches, are from calculations in our DFT code, another code. On our DFT code's structures for 81 cases, VASP's barriers and energies differed from that code's by a mean 0.016 eV in r²SCAN+rVV10 (1.4% of their mean size), by 0.009 eV or less in HSE06-D3(BJ) and RPBE (under 1%), and by 0.031 eV in rev-vdW-DF2 (3%). In the 38 quickest of 64 cases that were repeated whole, r²SCAN+rVV10's values differed by a median 0.013 eV (1%). But three of those searches ended with another path or site, and had values up to fourfold, or 1.5 eV, apart. RPBE has no dispersion term, so can put a state that dispersion binds, as it does a large adsorbed molecule, far too high. The methods' agreement is therefore also counted without it."], "members": [{"member": "AlAs", "r²SCAN+rVV10": -1.2, "HSE06-D3(BJ)": -1.38, "rev-vdW-DF2": -1.16, "RPBE": -0.53}, {"member": "GaP", "note": "Its own record lists a doubt. It opens a bond of the surface's as it binds.", "r²SCAN+rVV10": -1.31, "HSE06-D3(BJ)": -1.59, "rev-vdW-DF2": -1.31, "RPBE": -0.59}, {"member": "InP", "r²SCAN+rVV10": -1.22, "HSE06-D3(BJ)": -1.51, "rev-vdW-DF2": -1.19, "RPBE": -0.34}], "agreement": {"margin": 0.03, "all methods but RPBE": {"on_each_member's_sign": {"agree": 3, "disagree": 0}, "on_each_pair's_order": {"agree": 2, "disagree": 0, "too_close_to_tell": 1}}, "all methods": {"on_each_member's_sign": {"agree": 3, "disagree": 0}, "on_each_pair's_order": {"agree": 2, "disagree": 1}}, "HSE06-D3(BJ) against r²SCAN+rVV10": {"on_each_member's_sign": {"agree": 3, "disagree": 0}, "on_each_pair's_order": {"agree": 2, "disagree": 0, "too_close_to_tell": 1}, "mean_difference": -0.25, "mean_absolute_difference_as_percent_of_the_mean_size": 20.1, "mean_absolute_difference_in_changes_between_members_as_percent_of_their_mean_size": 100.0}, "rev-vdW-DF2 against r²SCAN+rVV10": {"on_each_member's_sign": {"agree": 3, "disagree": 0}, "on_each_pair's_order": {"agree": 2, "disagree": 0, "too_close_to_tell": 1}, "mean_difference": 0.0233, "mean_absolute_difference_as_percent_of_the_mean_size": 1.9, "mean_absolute_difference_in_changes_between_members_as_percent_of_their_mean_size": 36.4}, "RPBE against r²SCAN+rVV10": {"on_each_member's_sign": {"agree": 3, "disagree": 0}, "on_each_pair's_order": {"agree": 2, "disagree": 0, "too_close_to_tell": 1}, "mean_difference": 0.757, "mean_absolute_difference_as_percent_of_the_mean_size": 60.9, "mean_absolute_difference_in_changes_between_members_as_percent_of_their_mean_size": 190.9}}}]}